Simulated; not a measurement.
{"formula": "CdAl4As4S", "space_group": "R3m", "property": "elastic stiffness", "method": {"name": "r²SCAN, from the stresses under strains of about 1% with the atoms relaxed, at 0 K", "program": "dft", "known_error": "In our tests of r²SCAN on semiconductors and insulators without moments, the bulk modulus was typically 6% from the measured one (167 crystals), and the shear modulus 4%, mostly too high (57)."}, "notes": ["The constants are the independent ones, in Voigt's notation, with x along a and y in the plane of a and b.", "The first three moduli are a polycrystal's, as Hill's means of Reuss's and Voigt's bounds, and they give the sound speeds and the Debye temperature. The hydrostatic bulk modulus is a single crystal's, in the limit of zero pressure. The minimum conductivity is Cahill's estimate of what vibrations alone would carry in the same solid fully disordered, at high temperature, and isn't the crystal's.", "An elastically stable crystal can still have unstable vibrations.", "The remaining notes are on the crystal's structure and ground state.", "The gap in r²SCAN is typically 20 to 30% too narrow, by our tests."], "structure": {"cell": {"a": 4.029, "c": 49.658}, "sites": [["Cd", "3a", 0, 0, 0], ["Al", "3a", 0, 0, 0.1995], ["Al", "3a", 0, 0, 0.4012], ["Al", "3a", 0, 0, 0.5988], ["Al", "3a", 0, 0, 0.8002], ["As", "3a", 0, 0, 0.1498], ["As", "3a", 0, 0, 0.549], ["As", "3a", 0, 0, 0.7505], ["As", "3a", 0, 0, 0.948], ["S", "3a", 0, 0, 0.3555]], "relaxed_in": "r²SCAN", "starting_structure": "a calculated one, made by putting other elements into a structure from the Materials Project or the Crystallography Open Database and relaxing it with the learned potential PET-OMat"}, "values": {"bulk_modulus_GPa": 72.6, "shear_modulus_GPa": 38.0, "young_modulus_GPa": 97.0, "poisson_ratio": 0.28, "elastically_stable": true, "elastic_constants_GPa": {"C11": 131, "C12": 45.6, "C13": 38.9, "C33": 145, "C44": 32.1, "C14": -11.3}, "density_g_per_cm3": 3.94, "hydrostatic_bulk_modulus_GPa": 72.6, "bulk_modulus_bounds_GPa": [72.6, 72.6], "shear_modulus_bounds_GPa": [35.7, 40.2], "universal_anisotropy_index": 0.63, "bulk_over_shear_modulus": 1.91, "young_moduli_along_x_y_z_GPa": [103, 103, 128], "linear_compressibilities_along_x_y_z_per_TPa": [4.71, 4.71, 4.37], "longitudinal_sound_speed_km_per_s": 5.59, "transverse_sound_speed_km_per_s": 3.1, "mean_sound_speed_km_per_s": 3.46, "debye_temperature_K": 361, "minimum_lattice_thermal_conductivity_W_per_m_K": 0.81}, "ground_state": {"method": "r²SCAN", "program": "dft", "energy_above_hull_meV_per_atom": 0, "magnetic_order": "none"}, "run_times": {"this_property": ["r²SCAN relaxation in a fixed cell for the elastic constants, 4 runs (10 atoms, 100 k-points): from 17 s (4 steps) to 26 s (5 steps) on 16 vCPUs (AMD EPYC), summing to 77 s.", "r²SCAN relaxation in a fixed cell for the elastic constants (10 atoms, 100 k-points, 3 steps): 18 s on 4 vCPUs (AMD EPYC).", "Together these used 22 vCPU-minutes."]}}